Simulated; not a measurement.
{"formula": "Zn2PdCl6", "space_group": "C2/c", "property": "relaxed structure and formation energy", "method": {"name": "r²SCAN+rVV10", "program": "dft"}, "notes": ["A learned potential took the relaxation's first steps, and DFT finished it. No distortion of lower symmetry was looked for, except any that an order of spins or orbitals brings, so the crystal may be unstable against one.", "The hull is built from a list of measured and predicted phases of these elements, in the same method. Most of those were relaxed by a learned potential and then loosely by DFT, which in a few left the potential's cell as it was.", "In our tests the cohesive energies of 22 transition metals missed by 0.4 eV per atom on average, and a compound carries its elements' errors in proportion.", "A label such as Cl1 counts that element's sites, in the structure's order.", "Our list of phases has no other structure of this formula, so none was compared.", "In our tests on compounds of Rh, Ir, Pd, Pt or Au with oxygen or a halogen, the gap in r²SCAN+rVV10 was typically 30 to 50% narrower than HSE06's, which may itself be too wide."], "values": {"formation_energy_eV_per_atom": -1.137, "energy_above_hull_meV_per_atom": 50, "cohesive_energy_eV_per_atom": 2.88, "band_gap_eV": 1.81, "gap_is_direct": true, "least_direct_gap_eV": 1.81, "density_g_per_cm3": 3.52, "volume_Å3_per_atom": 23.6, "magnetic_order": "none", "dimensions_of_bonding": 3, "is_polar": false, "nearest_neighbours_Å": {"Zn–Cl": 2.25, "Pd–Cl": 2.3}, "neighbours": {"Zn": "4 Cl at 2.25 to 2.35 Å [ZnCl₄, with angles of 98, 100, 110 and 135°]", "Pd": "4 Cl (2 at 2.30 and 2 at 2.31 Å) [PdCl₄ square]", "Cl1": "1 Zn at 2.27 Å and 1 Pd at 2.31 Å (Zn–Cl–Pd 110°)", "Cl2": "1 Pd at 2.30 Å and 1 Zn at 2.35 Å (Pd–Cl–Zn 112°)", "Cl3": "2 Zn at 2.25 and 2.31 Å (122° apart)"}, "shortest_distances_of_other_pairs_Å": {"Zn–Pd": 3.76, "Zn–Zn": 3.99}, "lowest_mixture_of_other_formulas": [{"formula": "ZnCl2", "space_group": "P4_2/nmc", "share_of_atoms": 0.667, "formation_energy_eV_per_atom": -1.424, "structure_is_from": "the Materials Project"}, {"formula": "PdCl2", "space_group": "P2_1/c", "share_of_atoms": 0.333, "formation_energy_eV_per_atom": -0.712, "structure_is_from": "the Materials Project"}], "energy_above_that_mixture_meV_per_atom": 50}, "structure": {"cell": {"a": 14.368, "b": 10.018, "c": 6.855, "beta": 120.57}, "sites": [["Zn", "8f", 0.2293, 0.1017, 0.1867], ["Pd", "4e", 0, 0.673, 0.25], ["Cl", "8f", 0.0967, 0.3416, 0.5649], ["Cl", "8f", 0.1572, 0.3187, 0.097], ["Cl", "8f", 0.1453, 0.0302, 0.3798]], "relaxed_in": "r²SCAN+rVV10", "before_relaxation": {"source": "a calculated one from the Alexandria database", "space_group": "C2/c", "cell": {"a": 14.555, "b": 10.526, "c": 7.078, "beta": 119.09}, "sites": [["Zn", "8f", 0.2262, 0.1048, 0.1773], ["Pd", "4e", 0, 0.6809, 0.25], ["Cl", "8f", 0.1034, 0.3389, 0.5838], ["Cl", "8f", 0.1492, 0.3096, 0.0882], ["Cl", "8f", 0.1542, 0.032, 0.3934]]}}, "notes_on_the_results": {"notes": ["Through its 4 Cl, Zn shares corners with 2 Zn (Zn–Cl–Zn 122°) and 2 Pd. Through its 4 Cl, Pd shares corners with 4 Zn.", "The formation energy is relative to hcp Zn, fcc Pd (ferromagnetic in r²SCAN+rVV10, unlike the real metal; the moments lower that metal by about 10 meV per Pd atom) and Cl₂ molecules.", "No moments survive from a start with parallel spins.", "The band gap is direct, at the zone-boundary point k = (0.5, 0.5, −0.5). The conduction bands are as low at a point near k = (0.51, 0, −0.51), to within 0.01 eV. Here k is in the reciprocal axes of the conventional cell."], "on_the_method": {"known_error": "On compounds with a large volume per atom in our tests, it missed measured formation enthalpies by 0.06 eV per atom and volumes by 1.7% on average. Its competing phases and elements may have used any of our builds. Put on one zero, their energies agreed within 0.13 meV per atom in nine of ten, but about one magnetic run in fifty ended in another state."}}, "run_times": {"relaxation_and_ground_state": ["The learned potential PET-MAD, first guess at the structure, which DFT may not use (18 atoms): 14 s on 4 vCPUs (AMD EPYC).", "r²SCAN+rVV10 single point, 2 runs (18 atoms): 9 s (24 k-points, spin-polarised) and 21 s (105 k-points) on 16 vCPUs (Intel Xeon).", "r²SCAN+rVV10 relaxation (18 atoms, 24 k-points, 6 steps): 16 s on 16 vCPUs (Intel Xeon).", "r²SCAN+rVV10 single point with band energies, 3 runs (18 atoms, 24 k-points): from 5 s (bands at 36 k-points) to 12 s (bands at 72 k-points) on 16 vCPUs, summing to 26 s.", "Together these used 20 vCPU-minutes."]}}